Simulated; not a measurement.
{"material": "amorphous Al₂Si₂O₇ on monolayer WS₂", "family": "amorphous insulators on monolayer channels", "design": {"channel": "WS2", "host": "Al", "guest": "Si", "share": 0.5, "nitrogen": 0}, "what": "one periodic stack of amorphous Al₂Si₂O₇ and monolayer WS₂, with two interfaces", "formula": "Al24W12H8O88S24Si24", "method": "A stack is periodic, with one perfect trigonal prismatic sheet of 12 formula units between the two faces of a film of the insulator. The film was melted and quenched alone by the learned potential PET-MAD, with every mass set to 25 u, and four hydrogens on each face, which extra anions balance (two H₂O in an oxide). Restraints kept it within 21 Å, the anions apart, and each hydrogen on an anion near its face. That potential, with D3's dispersion, laid the sheet on the film and set the stack's height. Then r²SCAN+rVV10 relaxed its atoms for up to about eight steps at Γ, and r²SCAN at one other k-point lined up the sheet and the film's middle by the potentials at their atoms. The insulator's edges are medians over 6 cells of the glass alone, which PET-MAD quenched and r²SCAN relaxed. They are from PBE0 with 1/ε∞ of exact exchange, in one snapshot of PET-MAD's zero-point and 300 K vibrations. The sheet is cut from the 2H crystal, as r²SCAN+rVV10 relaxes that. Its edges are the free sheet's in HSE06, each moved as spin–orbit coupling moves r²SCAN's. The code is our DFT code, but for the crystal, the spin–orbit shifts and the glass's ε∞, which are VASP's.", "check_against_measurements": {"summary": "This method failed its check, against 20 barriers for holes by photoemission on MoS₂ and WS₂ of one or more layers. A change of insulator was 1.31 eV off (root mean square), where 0.5 was allowed and predicting no change gives 1.28. The values were 1.0 eV off, and the worst, one each of TiO₂ and ZnO, 2.5 eV. Three changes of channel on silica were 0.95 eV off, against 0.57. Six conduction edges by internal photoemission were from 0.4 eV too low to 1.4 eV too high. These figures are from before hydrogen was tethered to the anions in the melt. The channel's gap, which the barrier for electrons subtracts, is unchecked, as are the density, the permittivity and the bonds.", "properties": {}}, "caveats": ["The barriers rest on the dipoles of the film's faces, which the potential and the assumed amount of hydrogen set, and the standard errors leave that out. The potential feels no long-range field, and nothing keeps a film unpolarised. So a stack's barriers are for the film's middle, between faces whose own can differ by 2 eV. An insulator that is grown on a sheet may meet it quite differently, and its screening of the sheet's gap isn't included.", "A stack has a gap if r²SCAN gives it over 0.3 eV at its one k-point. The others are averaged in, and the mean is unsound if they are the majority.", "By our own rule, a cell is partly crystallised if its cations' strongest Bragg peak is over half a perfect crystal's. Glassy ones have 0.15 to 0.4 of it, and some lie between.", "The hybrid's gaps of these glasses can miss those of real films by about 2 eV either way. Silica's is 9.9 eV against a measured 8.9 (Afanas'ev and Stesmans, 2000).", "The quick quench leaves defects in some films, such as molecules of water, or silicon with under four anions."], "against_photoemission": "This very pair wasn't compared. In the check's Al₂O₃ on monolayer WS₂, the barrier for holes is 0.32 eV above one group's measured value. In the check's SiO₂ on monolayer WS₂, the barrier for holes is 0.97 eV above one group's measured value. In the check's SiO₂ on multilayer WS₂, the insulator's conduction edge over the channel's valence edge is 0.59 eV above one group's measured value, and the barrier for holes is 0.85 eV above one group's measured value. This design may miss by another amount.", "this_stack": {"electron_barrier_ev": 3.191, "hole_barrier_ev": 3.273, "r2scan_gap_at_one_k_point_ev": 2.183}, "mean_of_all_stacks": {"electron_barrier_ev": 2.26, "hole_barrier_ev": 4.204, "percent_with_a_gap": 100.0}, "partly_crystallised": false, "strongest_bragg_peak_of_the_cations": 0.186, "closest_pair_across_without_hydrogen": {"atoms": "S–O", "angstrom": 2.91}, "hydrogens_on_no_anion": 0, "oxygens_with_two_or_more_hydrogens": 0, "silicons_with_under_four_anions": 1, "quench_ps": 13.8, "structure_from_learned_potential": {"lattice_angstrom": [[10.97, 0.0, 0.0], [-5.485, 9.5, 0.0], [0.0, 0.0, 28.152]], "sites_fractional": [["W", 0.1748, 0.6782, 0.0576], ["S", 0.8417, 0.3443, 0.0023], ["S", 0.842, 0.3448, 0.1133], ["W", 0.3415, 0.0111, 0.0573], ["S", 0.0083, 0.6778, 0.0022], ["S", 0.0085, 0.6784, 0.1132], ["W", 0.175, 0.1781, 0.057], ["S", 0.8414, 0.8441, 0.0035], ["S", 0.842, 0.8447, 0.1132], ["W", 0.3422, 0.5108, 0.0576], ["S", 0.0075, 0.1775, 0.0022], ["S", 0.0094, 0.1785, 0.1131], ["W", 0.5087, 0.8444, 0.0577], ["S", 0.1752, 0.5108, 0.0024], ["S", 0.175, 0.5114, 0.1126], ["W", 0.5083, 0.3441, 0.0573], ["S", 0.1746, 0.0104, 0.0017], ["S", 0.1746, 0.0125, 0.1121], ["W", 0.6736, 0.6764, 0.0581], ["S", 0.3418, 0.3447, 0.0018], ["S", 0.3412, 0.3437, 0.1128], ["W", 0.8417, 0.0119, 0.0582], ["S", 0.508, 0.6774, 0.0025], ["S", 0.5075, 0.6776, 0.1134], ["W", 0.675, 0.1781, 0.0579], ["S", 0.3425, 0.8442, 0.0021], ["S", 0.3418, 0.845, 0.1128], ["W", 0.8414, 0.511, 0.0577], ["S", 0.5086, 0.1772, 0.002], ["S", 0.5069, 0.1772, 0.1131], ["W", 0.0089, 0.8441, 0.0578], ["S", 0.675, 0.5114, 0.0021], ["S", 0.6743, 0.5102, 0.1132], ["W", 0.0076, 0.344, 0.0577], ["S", 0.6761, 0.012, 0.0028], ["S", 0.6746, 0.0111, 0.1135], ["O", 0.9765, 0.2892, 0.5689], ["Al", 0.7886, 0.776, 0.8418], ["Si", 0.1062, 0.3888, 0.2636], ["O", 0.0781, 0.8632, 0.7327], ["O", 0.4035, 0.9885, 0.2906], ["Al", 0.7591, 0.6498, 0.4845], ["Al", 0.3434, 0.2427, 0.4103], ["O", 0.8486, 0.9105, 0.8953], ["Al", 0.2494, 0.9565, 0.2657], ["O", 0.0374, 0.7263, 0.6556], ["O", 0.3238, 0.4643, 0.6824], ["O", 0.4278, 0.6376, 0.4965], ["O", 0.2529, 0.7149, 0.3586], ["O", 0.2009, 0.1991, 0.3713], ["O", 0.4731, 0.1853, 0.5371], ["O", 0.1593, 0.3659, 0.4665], ["Si", 0.1649, 0.1698, 0.3178], ["O", 0.4064, 0.3521, 0.5121], ["O", 0.9455, 0.4416, 0.6649], ["Si", 0.6066, 0.6183, 0.5884], ["Si", 0.509, 0.0427, 0.7474], ["Si", 0.245, 0.297, 0.6759], ["O", 0.6415, 0.6256, 0.8062], ["Si", 0.8639, 0.9666, 0.5091], ["O", 0.709, 0.1509, 0.5316], ["O", 0.4395, 0.7688, 0.2776], ["Al", 0.716, 0.804, 0.6722], ["O", 0.1206, 0.7724, 0.2821], ["O", 0.9026, 0.6357, 0.4572], ["O", 0.5876, 0.6726, 0.7168], ["O", 0.7531, 0.361, 0.4021], ["O", 0.2386, 0.7248, 0.4519], ["O", 0.6846, 0.6361, 0.889], ["O", 0.796, 0.38, 0.5842], ["O", 0.6756, 0.3584, 0.3087], ["O", 0.1045, 0.2566, 0.2926], ["O", 0.5314, 0.827, 0.4268], ["Al", 0.3289, 0.6256, 0.5703], ["Al", 0.8388, 0.3666, 0.2997], ["Al", 0.2839, 0.5137, 0.8138], ["O", 0.4841, 0.6595, 0.595], ["O", 0.9424, 0.5225, 0.3302], ["O", 0.4054, 0.4254, 0.4271], ["O", 0.3996, 0.9579, 0.4007], ["O", 0.7143, 0.8848, 0.825], ["Si", 0.2504, 0.8128, 0.4043], ["O", 0.1751, 0.5297, 0.6155], ["Al", 0.3264, 0.449, 0.4911], ["Si", 0.5322, 0.557, 0.3982], ["O", 0.8836, 0.8677, 0.6913], ["O", 0.7533, 0.178, 0.6427], ["O", 0.1957, 0.4009, 0.2167], ["O", 0.2453, 0.7078, 0.5476], ["O", 0.3545, 0.2421, 0.6741], ["Si", 0.1313, 0.3774, 0.5918], ["O", 0.3386, 0.6409, 0.7701], ["O", 0.3751, 0.9055, 0.7673], ["Al", 0.5335, 0.5154, 0.8547], ["O", 0.5321, 0.4203, 0.7451], ["Si", 0.5677, 0.7625, 0.4722], ["O", 0.4309, 0.9326, 0.503], ["O", 0.1405, 0.3654, 0.7963], ["Si", 0.6505, 0.5887, 0.7506], ["O", 0.6474, 0.5227, 0.3754], ["Si", 0.7975, 0.2348, 0.3882], ["O", 0.2505, 0.4436, 0.5506], ["Al", 0.0968, 0.6057, 0.6573], ["O", 0.4985, 0.3486, 0.8445], ["O", 0.6896, 0.4479, 0.4934], ["O", 0.1949, 0.5302, 0.2984], ["Al", 0.7082, 0.9448, 0.8832], ["O", 0.9193, 0.9929, 0.5625], ["O", 0.2578, 0.682, 0.6937], ["Si", 0.5157, 0.9359, 0.2892], ["O", 0.6797, 0.1018, 0.4172], ["O", 0.24, 0.9636, 0.2054], ["Al", 0.5669, 0.3794, 0.5411], ["O", 0.9272, 0.1188, 0.4813], ["Al", 0.0796, 0.0641, 0.5935], ["Si", 0.3269, 0.1767, 0.5134], ["O", 0.4869, 0.1812, 0.7555], ["Si", 0.0222, 0.8575, 0.6773], ["O", 0.5561, 0.4519, 0.5933], ["Al", 0.8246, 0.4515, 0.4593], ["O", 0.9351, 0.7829, 0.8175], ["O", 0.9098, 0.3672, 0.4928], ["Si", 0.7921, 0.3432, 0.6442], ["O", 0.2458, 0.2013, 0.7886], ["O", 0.5514, 0.8626, 0.9126], ["O", 0.5777, 0.9403, 0.3429], ["O", 0.8132, 0.6279, 0.7432], ["O", 0.5139, 0.0512, 0.6896], ["O", 0.2906, 0.1323, 0.4588], ["O", 0.6329, 0.6695, 0.4419], ["O", 0.1999, 0.1172, 0.5485], ["O", 0.6682, 0.3532, 0.6698], ["O", 0.6401, 0.0333, 0.2521], ["O", 0.7774, 0.1196, 0.8605], ["O", 0.7234, 0.7075, 0.626], ["O", 0.48, 0.2521, 0.3768], ["O", 0.1071, 0.9881, 0.6414], ["O", 0.636, 0.9054, 0.6678], ["O", 0.658, 0.0741, 0.7688], ["Al", 0.5309, 0.0553, 0.5451], ["O", 0.9538, 0.1041, 0.785], ["Si", 0.547, 0.9593, 0.3974], ["O", 0.6741, 0.6533, 0.5346], ["O", 0.6921, 0.8873, 0.502], ["Al", 0.0381, 0.8199, 0.4584], ["O", 0.4624, 0.6088, 0.3595], ["Si", 0.9742, 0.734, 0.7684], ["Al", 0.425, 0.2729, 0.7916], ["Si", 0.8396, 0.2917, 0.5487], ["O", 0.5161, 0.9879, 0.6011], ["O", 0.9492, 0.2934, 0.4119], ["O", 0.1205, 0.2253, 0.7142], ["Al", 0.2436, 0.7379, 0.7529], ["Si", 0.6331, 0.372, 0.3614], ["Al", 0.5137, 0.2865, 0.6998], ["Al", 0.3659, 0.6579, 0.3251], ["Al", 0.3865, 0.6228, 0.7098], ["Al", 0.7838, 0.0532, 0.7978], ["O", 0.3919, 0.5424, 0.8602], ["Si", 0.9952, 0.2803, 0.4651], ["O", 0.1562, 0.8622, 0.5042], ["O", 0.1499, 0.2589, 0.6229], ["Si", 0.2689, 0.8085, 0.5039], ["Al", 0.1103, 0.6319, 0.318], ["O", 0.1753, 0.0547, 0.2893], ["O", 0.0724, 0.6616, 0.7755], ["O", 0.9006, 0.8549, 0.4791], ["O", 0.9532, 0.3675, 0.2548], ["Si", 0.6068, 0.0261, 0.6489], ["O", 0.1204, 0.8414, 0.4023], ["O", 0.8086, 0.2192, 0.3333], ["Si", 0.1133, 0.2185, 0.7722], ["H", 0.2987, 0.9409, 0.1865], ["H", 0.1918, 0.4526, 0.1894], ["H", 0.7317, 0.0462, 0.2587], ["H", 0.027, 0.7432, 0.2709], ["H", 0.88, 0.8975, 0.9259], ["H", 0.7364, 0.1781, 0.8648], ["H", 0.6973, 0.6416, 0.9229], ["H", 0.4837, 0.7718, 0.8998]]}, "structure_after_r2scan": {"lattice_angstrom": [[10.97, 0.0, 0.0], [-5.485, 9.5, 0.0], [0.0, 0.0, 28.152]], "sites_fractional": [["W", 0.1812, 0.7032, 0.0589], ["S", 0.8477, 0.3696, 0.0035], ["S", 0.8479, 0.3694, 0.1152], ["W", 0.3477, 0.0364, 0.0588], ["S", 0.0145, 0.703, 0.0034], ["S", 0.0154, 0.7033, 0.1152], ["W", 0.181, 0.203, 0.0586], ["S", 0.8477, 0.869, 0.0047], ["S", 0.8484, 0.8697, 0.1153], ["W", 0.3484, 0.5359, 0.0593], ["S", 0.0136, 0.2026, 0.0032], ["S", 0.0153, 0.2032, 0.115], ["W", 0.5156, 0.8694, 0.0589], ["S", 0.1814, 0.5359, 0.0035], ["S", 0.1812, 0.5367, 0.1144], ["W", 0.5142, 0.3688, 0.0592], ["S", 0.1807, 0.0358, 0.0029], ["S", 0.1815, 0.0381, 0.1143], ["W", 0.6805, 0.702, 0.0599], ["S", 0.3485, 0.3699, 0.0031], ["S", 0.3475, 0.3685, 0.1148], ["W", 0.8482, 0.037, 0.0596], ["S", 0.5147, 0.7016, 0.0037], ["S", 0.5141, 0.7027, 0.1153], ["W", 0.6812, 0.203, 0.0594], ["S", 0.3487, 0.8694, 0.0031], ["S", 0.349, 0.8696, 0.114], ["W", 0.8485, 0.5364, 0.0594], ["S", 0.5149, 0.2029, 0.0033], ["S", 0.5137, 0.202, 0.115], ["W", 0.0155, 0.8698, 0.0595], ["S", 0.6815, 0.5362, 0.0039], ["S", 0.6809, 0.5351, 0.1152], ["W", 0.014, 0.369, 0.0592], ["S", 0.6825, 0.0373, 0.0037], ["S", 0.681, 0.0361, 0.1152], ["O", 0.974, 0.2787, 0.5678], ["Al", 0.7869, 0.7681, 0.8397], ["Si", 0.1046, 0.3887, 0.2643], ["O", 0.0768, 0.8558, 0.7314], ["O", 0.4125, 0.9903, 0.289], ["Al", 0.7545, 0.6426, 0.4847], ["Al", 0.339, 0.2375, 0.4094], ["O", 0.8517, 0.9045, 0.8926], ["Al", 0.2544, 0.9534, 0.2656], ["O", 0.0343, 0.7146, 0.6549], ["O", 0.3244, 0.4548, 0.6809], ["O", 0.4216, 0.6296, 0.4976], ["O", 0.2519, 0.7134, 0.3594], ["O", 0.201, 0.1979, 0.369], ["O", 0.4678, 0.1781, 0.5364], ["O", 0.1546, 0.3591, 0.4651], ["Si", 0.1655, 0.1675, 0.3155], ["O", 0.4011, 0.3445, 0.511], ["O", 0.945, 0.4304, 0.6661], ["Si", 0.6009, 0.6101, 0.588], ["Si", 0.508, 0.0338, 0.7465], ["Si", 0.245, 0.2874, 0.6748], ["O", 0.6405, 0.6174, 0.8041], ["Si", 0.86, 0.9602, 0.5095], ["O", 0.7049, 0.1463, 0.5311], ["O", 0.4312, 0.7609, 0.2766], ["Al", 0.7147, 0.7963, 0.6711], ["O", 0.1241, 0.7692, 0.2824], ["O", 0.8975, 0.6286, 0.4571], ["O", 0.5873, 0.663, 0.7149], ["O", 0.7474, 0.3536, 0.4026], ["O", 0.234, 0.7178, 0.4523], ["O", 0.6836, 0.631, 0.887], ["O", 0.7996, 0.3754, 0.5847], ["O", 0.6755, 0.3611, 0.3089], ["O", 0.1034, 0.2524, 0.29], ["O", 0.5248, 0.8188, 0.429], ["Al", 0.3244, 0.6158, 0.5691], ["Al", 0.8387, 0.3695, 0.3014], ["Al", 0.2813, 0.4998, 0.8116], ["O", 0.4783, 0.6508, 0.5953], ["O", 0.9423, 0.5195, 0.334], ["O", 0.4015, 0.4205, 0.4268], ["O", 0.3953, 0.9537, 0.4024], ["O", 0.7126, 0.8773, 0.8235], ["Si", 0.2463, 0.8082, 0.4052], ["O", 0.1704, 0.5186, 0.6148], ["Al", 0.3208, 0.4411, 0.4903], ["Si", 0.5291, 0.5529, 0.3986], ["O", 0.8829, 0.86, 0.6894], ["O", 0.7519, 0.169, 0.6418], ["O", 0.1957, 0.4089, 0.2171], ["O", 0.2392, 0.6981, 0.5476], ["O", 0.353, 0.2306, 0.6729], ["Si", 0.1283, 0.3671, 0.5914], ["O", 0.3393, 0.629, 0.7685], ["O", 0.3757, 0.8946, 0.766], ["Al", 0.535, 0.5063, 0.8529], ["O", 0.5323, 0.411, 0.7436], ["Si", 0.5635, 0.7547, 0.474], ["O", 0.4251, 0.9253, 0.5035], ["O", 0.1321, 0.3576, 0.7936], ["Si", 0.6506, 0.5794, 0.7488], ["O", 0.6455, 0.519, 0.3766], ["Si", 0.7903, 0.2269, 0.3882], ["O", 0.2462, 0.4335, 0.5497], ["Al", 0.0951, 0.5951, 0.6573], ["O", 0.5061, 0.3411, 0.8431], ["O", 0.6855, 0.441, 0.4936], ["O", 0.1916, 0.5257, 0.3006], ["Al", 0.7144, 0.9433, 0.8814], ["O", 0.9153, 0.9864, 0.5627], ["O", 0.2577, 0.6721, 0.6925], ["Si", 0.5165, 0.9269, 0.2895], ["O", 0.6742, 0.0933, 0.417], ["O", 0.2354, 0.9491, 0.2055], ["Al", 0.5601, 0.3722, 0.5403], ["O", 0.9237, 0.1112, 0.4807], ["Al", 0.0767, 0.0565, 0.5932], ["Si", 0.3218, 0.1689, 0.5124], ["O", 0.4838, 0.1705, 0.7548], ["Si", 0.021, 0.8478, 0.6759], ["O", 0.5506, 0.4438, 0.5927], ["Al", 0.8203, 0.4447, 0.4597], ["O", 0.934, 0.7736, 0.816], ["O", 0.9065, 0.3599, 0.4923], ["Si", 0.7922, 0.3348, 0.6444], ["O", 0.2493, 0.2039, 0.7878], ["O", 0.5636, 0.8726, 0.9139], ["O", 0.565, 0.9216, 0.3447], ["O", 0.8137, 0.6191, 0.7416], ["O", 0.5122, 0.0449, 0.6885], ["O", 0.2859, 0.1258, 0.4576], ["O", 0.6286, 0.6638, 0.4425], ["O", 0.1936, 0.1098, 0.5469], ["O", 0.6671, 0.3449, 0.6691], ["O", 0.6557, 0.0132, 0.2568], ["O", 0.7829, 0.1158, 0.8574], ["O", 0.7215, 0.7014, 0.6242], ["O", 0.4771, 0.2482, 0.3764], ["O", 0.107, 0.9771, 0.6395], ["O", 0.633, 0.8965, 0.6671], ["O", 0.6584, 0.0663, 0.7665], ["Al", 0.5268, 0.0493, 0.5449], ["O", 0.9539, 0.0924, 0.7833], ["Si", 0.5398, 0.9495, 0.399], ["O", 0.6639, 0.6447, 0.5335], ["O", 0.6881, 0.8822, 0.503], ["Al", 0.0322, 0.8123, 0.4588], ["O", 0.4618, 0.6055, 0.3593], ["Si", 0.9743, 0.7256, 0.767], ["Al", 0.4274, 0.2666, 0.7907], ["Si", 0.838, 0.2846, 0.5487], ["O", 0.513, 0.9803, 0.6004], ["O", 0.9425, 0.283, 0.4111], ["O", 0.119, 0.2162, 0.7126], ["Al", 0.2445, 0.7267, 0.752], ["Si", 0.6301, 0.3687, 0.3618], ["Al", 0.5119, 0.2746, 0.6989], ["Al", 0.3643, 0.6561, 0.326], ["Al", 0.3872, 0.6134, 0.708], ["Al", 0.7843, 0.0455, 0.7956], ["O", 0.3876, 0.5238, 0.8579], ["Si", 0.9903, 0.2726, 0.4644], ["O", 0.1501, 0.8535, 0.5045], ["O", 0.1482, 0.2486, 0.6219], ["Si", 0.2635, 0.8007, 0.5045], ["Al", 0.1084, 0.6291, 0.3195], ["O", 0.1831, 0.0559, 0.2876], ["O", 0.0732, 0.6538, 0.7742], ["O", 0.8952, 0.8476, 0.4795], ["O", 0.9514, 0.3689, 0.2566], ["Si", 0.6043, 0.0179, 0.6481], ["O", 0.1154, 0.8351, 0.4029], ["O", 0.7974, 0.2135, 0.3327], ["Si", 0.1117, 0.2116, 0.7706], ["H", 0.2937, 0.9271, 0.1862], ["H", 0.2058, 0.4774, 0.1936], ["H", 0.7343, 0.0837, 0.2749], ["H", 0.0382, 0.7406, 0.265], ["H", 0.8923, 0.8992, 0.9222], ["H", 0.7493, 0.1804, 0.8626], ["H", 0.6964, 0.6421, 0.9207], ["H", 0.489, 0.7815, 0.9041]]}, "definitions": "The barrier for holes is the channel's valence edge less the insulator's, and that for electrons is the insulator's conduction edge less the channel's. By our own rule, the glass's valence edge passes over one filled level for every 20 anions, which in oxides usually puts it 0.2 to 0.7 eV under the highest, and with nitrogen can put it further. Its conduction edge passes over up to as many empty levels that are spread over fewer than ten atoms.", "run_times": ["r²SCAN and HSE06 on the channel in our DFT code, 2 runs (3 to 12 atoms): 22 to 28 s each on 16 vCPUs (AMD EPYC, Intel Xeon).", "melt, quench and vibrations of the glass with PET-MAD, 6 runs (121 atoms): 1,973 to 2,787 s each on 4 vCPUs (AMD EPYC).", "r²SCAN relaxation of the glass in our DFT code, 6 runs (121 atoms): 88 to 274 s each on 16 vCPUs (AMD EPYC).", "levels of the glass in our DFT code, once with HSE06 and twice with dielectric-dependent PBE0, 6 runs (121 atoms): 221 to 248 s each on 16 vCPUs (AMD EPYC).", "melt and quench of the film with PET-MAD, 16 runs (144 atoms): 880 to 1,830 s each on 4 vCPUs (AMD EPYC, Intel Xeon).", "relaxation of the sheet on the film with PET-MAD and D3, 16 runs (180 atoms): 445 to 787 s each on 4 vCPUs (AMD EPYC).", "r²SCAN+rVV10 relaxation of the stack in our DFT code, 16 runs (180 atoms): 59 to 213 s each on 16 vCPUs (AMD EPYC, Intel Xeon)."]}